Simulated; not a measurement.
{"formula": "CaAu3Al2", "space_group": "Pnma", "property": "electric field gradients and quadrupole couplings", "method": {"name": "r²SCAN", "program": "dft", "known_error": "These runs use's own PAW data, which differ from the ground state's."}, "notes": ["The gradients are for atoms at rest. Vzz is the tensor's principal value of largest size. A coupling is the size of eQVzz/h, for the isotope's tabulated quadrupole moment Q (Stone, IAEA, INDC(NDS)-0833, 2021). A site's number counts its element's sites in the structure's order.", "Spin–orbit coupling is left out, which can move the gradients at and beside Au. In our tests it moved some heavy elements' by next to nothing, and Bi's in Bi₂Se₃ by over half."], "caution": "Some of these results are doubtful; see the notes after them.", "structure": {"cell": {"a": 12.999, "b": 5.449, "c": 6.785}, "sites": [["Ca", "4c", 0.0921, 0.25, 0.1775], ["Au", "4c", 0.2756, 0.25, 0.8807], ["Au", "4c", 0.319, 0.25, 0.4778], ["Au", "4c", 0.4891, 0.25, 0.9073], ["Al", "8d", 0.1472, 0.5, 0.6674]], "relaxed_in": "r²SCAN", "starting_structure": "a guess, made by putting other elements into another crystal's structure, and relaxing or resizing it with learned potentials"}, "values": {"sites": {"Ca": {"Vzz_1e21_V_per_m2": 2.49, "asymmetry": 0.53, "isotope": "43Ca", "quadrupole_coupling_size_MHz": 2.45, "highest_NQR_line_MHz": 0.51}, "Au1": {"Vzz_1e21_V_per_m2": -17.3, "asymmetry": 0.19, "Vzz_axis": "at 33° to its shortest bond (to Al)", "isotope": "197Au", "quadrupole_coupling_size_MHz": 229, "highest_NQR_line_MHz": 115}, "Au2": {"Vzz_1e21_V_per_m2": -22.1, "asymmetry": 0.93, "Vzz_axis": "at 36° to its shortest bond (to Al)", "isotope": "197Au", "quadrupole_coupling_size_MHz": 292, "highest_NQR_line_MHz": 166}, "Au3": {"Vzz_1e21_V_per_m2": 25.5, "asymmetry": 0.88, "Vzz_axis": "at 90° to its shortest bond (to Al)", "isotope": "197Au", "quadrupole_coupling_size_MHz": 337, "highest_NQR_line_MHz": 189}, "Al": {"Vzz_1e21_V_per_m2": 1.35, "asymmetry": 0.8, "isotope": "27Al", "quadrupole_coupling_size_MHz": 4.77, "highest_NQR_line_MHz": 1.3}}}, "ground_state": {"method": "r²SCAN", "program": "dft", "energy_above_hull_meV_per_atom": 8, "magnetic_order": "none"}, "notes_on_the_results": {"notes": ["By Löwdin's projections in the DFT code, Au1's d orbitals hold 9.62 electrons, and dxy + dx²−y² − (dxz + dyz)/2 − dz² is +0.09, with z along the axis of Vzz; Au2's d orbitals hold 9.65 electrons, and dxy + dx²−y² − (dxz + dyz)/2 − dz² is +0.08, with z along the axis of Vzz; Au3's d orbitals hold 9.63 electrons, and dxy + dx²−y² − (dxz + dyz)/2 − dz² is −0.08, with z along the axis of Vzz. These counts move charge from anions to cations, so they compare only between sites with like neighbours, and to about 0.03 electron. A positive imbalance makes Vzz more positive, but uneven p orbitals, which aren't counted, often outweigh it.", "The gradient at Au1, Au2 and Au3 is less sure than the known error says. Those of linear gold(I) were 11 to 38% too small, and those of square-planar gold(III) up to 1.9 mm/s off, most of all where the measured one is near zero.", "At Ca and Al, a coarser mesh of k-points may change the gradient by up to a quarter, or by 0.04 × 10²¹ V/m² where it is small.", "Where the asymmetry is near 1, Vzz's sign and axis say little."]}, "run_times": {"this_property": ["r²SCAN single point with electric field gradients (24 atoms, 400 k-points): 93 s on 4 vCPUs (Intel Xeon).", "r²SCAN single point with electric field gradients on a coarser k-mesh as a check (24 atoms, 210 k-points): 2.8 min on 4 vCPUs (Intel Xeon).", "r²SCAN single point (24 atoms, 210 k-points): 47 s on 16 vCPUs (Intel Xeon).", "Together these used 30 vCPU-minutes."]}}